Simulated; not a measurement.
{"series": "A surface atom takes a neighbour's end group (the surface: Si(100)-(2×1), with one Cl on each dimer atom; the site: 1; the atom's end groups: Cl₃; the atom's bonds to the solid: 1; the earlier steps: 2 × Cl₂; the group that moves: Cl)", "what_changes": "the atom's replaced neighbours", "about": "These values are gathered from the members' own records, and the series may have further members that aren't given here. A pair of members is compared in the methods that have both. The methods disagree on it if two put it in opposite orders, each by more than any stated margin, and it's otherwise too close to tell if one is within that margin. Signs are counted likewise. A percentage is null where the mean size is within the margin. Agreement between methods doesn't show that they're right.", "quantities": [{"quantity": "the barrier from the lowest earlier minimum on the surface to the saddle, in eV", "methods_and_checks": [{"for": ["1 Ge", "2 Ge"], "about": "Plane-wave PAW DFT on slabs in the DFT code, with no zero-point terms. A learned potential proposed the structures, r²SCAN+rVV10 converged them, and any other method is a single point on those. Against seven measured activation energies of eliminations from silanes, halodisilanes and germanes in the gas, r²SCAN+rVV10 with zero-point terms was off by 0.18 eV on average (8%), and missed our mark on the changes between like reactions (0.28 eV off, or about 100% of their mean size). On those molecules ωB97M-V (7%) and CCSD(T) (5%) met our marks. Taking SiF₂, SiCl₂, GeCl₂ or GeBr₂ out of a whole dimer on a perfect (100) terrace needed about twice the energy that their measured desorption temperatures imply (2.1 eV or 93% more, for an assumed prefactor of 10¹⁴ per second), which missed our mark, so a real face probably loses them by another route. RPBE has no dispersion term, so can put a state that dispersion binds, as it does a large adsorbed molecule, far too high. The methods' agreement is therefore also counted without it."}, {"for": ["3 Ge", "none"], "about": "Plane-wave PAW DFT on slabs in the DFT code, with no zero-point terms. A learned potential proposed the structures, r²SCAN+rVV10 converged them, and any other method is a single point on those. Against seven measured activation energies of eliminations from silanes, halodisilanes and germanes in the gas, r²SCAN+rVV10 with zero-point terms was off by 0.18 eV on average (8%), and missed our mark on the changes between like reactions (0.28 eV off, or about 100% of their mean size). On those molecules ωB97M-V (7%) and CCSD(T) (5%) met our marks. Taking SiF₂, SiCl₂, GeCl₂ or GeBr₂ out of a whole dimer on a perfect (100) terrace needed about twice the energy that their measured desorption temperatures imply (2.1 eV or 93% more, for an assumed prefactor of 10¹⁴ per second), which missed our mark, so a real face probably loses them by another route. RPBE has no dispersion term, so can put a state that dispersion binds, as it does a large adsorbed molecule, far too high. The methods' agreement is therefore also counted without it. A value “on a cluster” is a hybrid's on the slab, corrected to the named method on a cluster that is cut from it, and so isn't independent of that hybrid's."}], "members": [{"member": "1 Ge", "note": "Other bonds changed too, so its value isn't this step's. Earlier steps left its group in a pit, and the value includes the relief of any strain there. Its layer is crowded, and the value includes that strain or its relief. In its product one of the surface's halogens bridges two atoms."}, {"member": "2 Ge", "note": "Its own record lists a doubt. Earlier steps left its group in a pit, and the value includes the relief of any strain there. Its layer is crowded, and the value includes that strain or its relief.", "r²SCAN+rVV10": 0.39, "HSE06-D3(BJ)": 0.46, "rev-vdW-DF2": 0.28, "RPBE": 0.03}, {"member": "3 Ge", "note": "Its own record lists a doubt. Earlier steps left its group in a pit, and the value includes the relief of any strain there. Its layer is crowded, and the value includes that strain or its relief.", "r²SCAN+rVV10": 0.4, "HSE06-D3(BJ)": 0.46, "rev-vdW-DF2": 0.31, "RPBE": 0.02, "ωB97M-V on a cluster": 0.5}, {"member": "none", "note": "Its own record lists a doubt. Earlier steps left its group in a pit, and the value includes the relief of any strain there. Its layer is crowded, and the value includes that strain or its relief.", "r²SCAN+rVV10": 0.42, "HSE06-D3(BJ)": 0.5, "rev-vdW-DF2": 0.31, "RPBE": 0.11}], "agreement": {"margin": 0.03, "all methods but RPBE and ωB97M-V on a cluster": {"on_each_member's_sign": {"agree": 3, "disagree": 0}, "on_each_pair's_order": {"agree": 0, "disagree": 0, "too_close_to_tell": 3}}, "all methods": {"on_each_member's_sign": {"agree": 1, "disagree": 0, "too_close_to_tell": 2}, "on_each_pair's_order": {"agree": 0, "disagree": 0, "too_close_to_tell": 3}}, "HSE06-D3(BJ) against r²SCAN+rVV10": {"on_each_member's_sign": {"agree": 3, "disagree": 0}, "on_each_pair's_order": {"agree": 0, "disagree": 0, "too_close_to_tell": 3}, "mean_difference": 0.07, "mean_absolute_difference_as_percent_of_the_mean_size": 17.4, "mean_absolute_difference_in_changes_between_members_as_percent_of_their_mean_size": null}, "rev-vdW-DF2 against r²SCAN+rVV10": {"on_each_member's_sign": {"agree": 3, "disagree": 0}, "on_each_pair's_order": {"agree": 0, "disagree": 0, "too_close_to_tell": 3}, "mean_difference": -0.103, "mean_absolute_difference_as_percent_of_the_mean_size": 25.6, "mean_absolute_difference_in_changes_between_members_as_percent_of_their_mean_size": null}, "RPBE against r²SCAN+rVV10": {"on_each_member's_sign": {"agree": 1, "disagree": 0, "too_close_to_tell": 2}, "on_each_pair's_order": {"agree": 0, "disagree": 0, "too_close_to_tell": 3}, "mean_difference": -0.35, "mean_absolute_difference_as_percent_of_the_mean_size": 86.8, "mean_absolute_difference_in_changes_between_members_as_percent_of_their_mean_size": null}}}, {"quantity": "the largest rise on the whole way from the reactants to the products, any desorption included, in eV", "methods_and_checks": [{"for": ["1 Ge", "2 Ge"], "about": "Plane-wave PAW DFT on slabs in the DFT code, with no zero-point terms. A learned potential proposed the structures, r²SCAN+rVV10 converged them, and any other method is a single point on those. Against seven measured activation energies of eliminations from silanes, halodisilanes and germanes in the gas, r²SCAN+rVV10 with zero-point terms was off by 0.18 eV on average (8%), and missed our mark on the changes between like reactions (0.28 eV off, or about 100% of their mean size). On those molecules ωB97M-V (7%) and CCSD(T) (5%) met our marks. Taking SiF₂, SiCl₂, GeCl₂ or GeBr₂ out of a whole dimer on a perfect (100) terrace needed about twice the energy that their measured desorption temperatures imply (2.1 eV or 93% more, for an assumed prefactor of 10¹⁴ per second), which missed our mark, so a real face probably loses them by another route. RPBE has no dispersion term, so can put a state that dispersion binds, as it does a large adsorbed molecule, far too high. The methods' agreement is therefore also counted without it."}, {"for": ["3 Ge", "none"], "about": "Plane-wave PAW DFT on slabs in the DFT code, with no zero-point terms. A learned potential proposed the structures, r²SCAN+rVV10 converged them, and any other method is a single point on those. Against seven measured activation energies of eliminations from silanes, halodisilanes and germanes in the gas, r²SCAN+rVV10 with zero-point terms was off by 0.18 eV on average (8%), and missed our mark on the changes between like reactions (0.28 eV off, or about 100% of their mean size). On those molecules ωB97M-V (7%) and CCSD(T) (5%) met our marks. Taking SiF₂, SiCl₂, GeCl₂ or GeBr₂ out of a whole dimer on a perfect (100) terrace needed about twice the energy that their measured desorption temperatures imply (2.1 eV or 93% more, for an assumed prefactor of 10¹⁴ per second), which missed our mark, so a real face probably loses them by another route. RPBE has no dispersion term, so can put a state that dispersion binds, as it does a large adsorbed molecule, far too high. The methods' agreement is therefore also counted without it. A value “on a cluster” is a hybrid's on the slab, corrected to the named method on a cluster that is cut from it, and so isn't independent of that hybrid's."}], "members": [{"member": "1 Ge", "note": "Other bonds changed too, so its value isn't this step's. Earlier steps left its group in a pit, and the value includes the relief of any strain there. Its layer is crowded, and the value includes that strain or its relief. In its product one of the surface's halogens bridges two atoms."}, {"member": "2 Ge", "note": "Its own record lists a doubt. Earlier steps left its group in a pit, and the value includes the relief of any strain there. Its layer is crowded, and the value includes that strain or its relief.", "r²SCAN+rVV10": 0.39, "HSE06-D3(BJ)": 0.46, "rev-vdW-DF2": 0.28, "RPBE": 0.03}, {"member": "3 Ge", "note": "Its own record lists a doubt. Earlier steps left its group in a pit, and the value includes the relief of any strain there. Its layer is crowded, and the value includes that strain or its relief.", "r²SCAN+rVV10": 0.4, "HSE06-D3(BJ)": 0.46, "rev-vdW-DF2": 0.31, "RPBE": 0.02, "ωB97M-V on a cluster": 0.5}, {"member": "none", "note": "Its own record lists a doubt. Earlier steps left its group in a pit, and the value includes the relief of any strain there. Its layer is crowded, and the value includes that strain or its relief.", "r²SCAN+rVV10": 0.42, "HSE06-D3(BJ)": 0.5, "rev-vdW-DF2": 0.31, "RPBE": 0.11}], "agreement": {"margin": 0.03, "all methods but RPBE and ωB97M-V on a cluster": {"on_each_member's_sign": {"agree": 3, "disagree": 0}, "on_each_pair's_order": {"agree": 0, "disagree": 0, "too_close_to_tell": 3}}, "all methods": {"on_each_member's_sign": {"agree": 1, "disagree": 0, "too_close_to_tell": 2}, "on_each_pair's_order": {"agree": 0, "disagree": 0, "too_close_to_tell": 3}}, "HSE06-D3(BJ) against r²SCAN+rVV10": {"on_each_member's_sign": {"agree": 3, "disagree": 0}, "on_each_pair's_order": {"agree": 0, "disagree": 0, "too_close_to_tell": 3}, "mean_difference": 0.07, "mean_absolute_difference_as_percent_of_the_mean_size": 17.4, "mean_absolute_difference_in_changes_between_members_as_percent_of_their_mean_size": null}, "rev-vdW-DF2 against r²SCAN+rVV10": {"on_each_member's_sign": {"agree": 3, "disagree": 0}, "on_each_pair's_order": {"agree": 0, "disagree": 0, "too_close_to_tell": 3}, "mean_difference": -0.103, "mean_absolute_difference_as_percent_of_the_mean_size": 25.6, "mean_absolute_difference_in_changes_between_members_as_percent_of_their_mean_size": null}, "RPBE against r²SCAN+rVV10": {"on_each_member's_sign": {"agree": 1, "disagree": 0, "too_close_to_tell": 2}, "on_each_pair's_order": {"agree": 0, "disagree": 0, "too_close_to_tell": 3}, "mean_difference": -0.35, "mean_absolute_difference_as_percent_of_the_mean_size": 86.8, "mean_absolute_difference_in_changes_between_members_as_percent_of_their_mean_size": null}}}, {"quantity": "the reaction energy, in eV", "methods_and_checks": [{"for": ["1 Ge", "2 Ge"], "about": "Plane-wave PAW DFT on slabs in the DFT code, with no zero-point terms. A learned potential proposed the structures, r²SCAN+rVV10 converged them, and any other method is a single point on those. Against seven measured activation energies of eliminations from silanes, halodisilanes and germanes in the gas, r²SCAN+rVV10 with zero-point terms was off by 0.18 eV on average (8%), and missed our mark on the changes between like reactions (0.28 eV off, or about 100% of their mean size). On those molecules ωB97M-V (7%) and CCSD(T) (5%) met our marks. Taking SiF₂, SiCl₂, GeCl₂ or GeBr₂ out of a whole dimer on a perfect (100) terrace needed about twice the energy that their measured desorption temperatures imply (2.1 eV or 93% more, for an assumed prefactor of 10¹⁴ per second), which missed our mark, so a real face probably loses them by another route. RPBE has no dispersion term, so can put a state that dispersion binds, as it does a large adsorbed molecule, far too high. The methods' agreement is therefore also counted without it."}, {"for": ["3 Ge", "none"], "about": "Plane-wave PAW DFT on slabs in the DFT code, with no zero-point terms. A learned potential proposed the structures, r²SCAN+rVV10 converged them, and any other method is a single point on those. Against seven measured activation energies of eliminations from silanes, halodisilanes and germanes in the gas, r²SCAN+rVV10 with zero-point terms was off by 0.18 eV on average (8%), and missed our mark on the changes between like reactions (0.28 eV off, or about 100% of their mean size). On those molecules ωB97M-V (7%) and CCSD(T) (5%) met our marks. Taking SiF₂, SiCl₂, GeCl₂ or GeBr₂ out of a whole dimer on a perfect (100) terrace needed about twice the energy that their measured desorption temperatures imply (2.1 eV or 93% more, for an assumed prefactor of 10¹⁴ per second), which missed our mark, so a real face probably loses them by another route. RPBE has no dispersion term, so can put a state that dispersion binds, as it does a large adsorbed molecule, far too high. The methods' agreement is therefore also counted without it. A value “on a cluster” is a hybrid's on the slab, corrected to the named method on a cluster that is cut from it, and so isn't independent of that hybrid's."}], "members": [{"member": "1 Ge", "note": "Its own record lists a doubt. Earlier steps left its group in a pit, and the value includes the relief of any strain there. Its layer is crowded, and the value includes that strain or its relief. It's to the lowest product found, which is at another bond or site than the path. The path's own is -0.83 eV in r²SCAN+rVV10.", "r²SCAN+rVV10": -1.42, "HSE06-D3(BJ)": -1.12, "rev-vdW-DF2": -1.46, "RPBE": -3.79}, {"member": "2 Ge", "note": "Its own record lists a doubt. Earlier steps left its group in a pit, and the value includes the relief of any strain there. Its layer is crowded, and the value includes that strain or its relief. It's to the lowest product found, which is at another bond or site than the path. The path's own is -0.81 eV in r²SCAN+rVV10.", "r²SCAN+rVV10": -1.52, "HSE06-D3(BJ)": -1.21, "rev-vdW-DF2": -1.57, "RPBE": -3.87}, {"member": "3 Ge", "note": "Its own record lists a doubt. Earlier steps left its group in a pit, and the value includes the relief of any strain there. Its layer is crowded, and the value includes that strain or its relief. It's to the lowest product found, which is at another bond or site than the path. The path's own is -1.00 eV in r²SCAN+rVV10.", "r²SCAN+rVV10": -1.47, "HSE06-D3(BJ)": -1.16, "rev-vdW-DF2": -1.52, "RPBE": -3.83}, {"member": "none", "note": "Its own record lists a doubt. Earlier steps left its group in a pit, and the value includes the relief of any strain there. Its layer is crowded, and the value includes that strain or its relief. It's to the lowest product found, which is at another bond or site than the path. The path's own is -0.55 eV in r²SCAN+rVV10.", "r²SCAN+rVV10": -1.0, "HSE06-D3(BJ)": -0.73, "rev-vdW-DF2": -1.05, "RPBE": -3.35, "ωB97M-V on a cluster": -0.65}], "agreement": {"margin": 0.03, "all methods but RPBE and ωB97M-V on a cluster": {"on_each_member's_sign": {"agree": 4, "disagree": 0}, "on_each_pair's_order": {"agree": 6, "disagree": 0}}, "all methods": {"on_each_member's_sign": {"agree": 4, "disagree": 0}, "on_each_pair's_order": {"agree": 6, "disagree": 0}}, "HSE06-D3(BJ) against r²SCAN+rVV10": {"on_each_member's_sign": {"agree": 4, "disagree": 0}, "on_each_pair's_order": {"agree": 6, "disagree": 0}, "mean_difference": 0.297, "mean_absolute_difference_as_percent_of_the_mean_size": 22.0, "mean_absolute_difference_in_changes_between_members_as_percent_of_their_mean_size": 8.1}, "rev-vdW-DF2 against r²SCAN+rVV10": {"on_each_member's_sign": {"agree": 4, "disagree": 0}, "on_each_pair's_order": {"agree": 6, "disagree": 0}, "mean_difference": -0.0475, "mean_absolute_difference_as_percent_of_the_mean_size": 3.5, "mean_absolute_difference_in_changes_between_members_as_percent_of_their_mean_size": 1.9}, "RPBE against r²SCAN+rVV10": {"on_each_member's_sign": {"agree": 4, "disagree": 0}, "on_each_pair's_order": {"agree": 6, "disagree": 0}, "mean_difference": -2.36, "mean_absolute_difference_as_percent_of_the_mean_size": 174.3, "mean_absolute_difference_in_changes_between_members_as_percent_of_their_mean_size": 4.3}}}]}